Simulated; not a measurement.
{"formula": "C18H18ClN3O4", "space_group": "P1", "property": "relaxed structure and formation energy", "method": {"name": "r²SCAN+rVV10", "program": "dft", "known_error": "On molecular and organic crystals with hydrogen in our tests, none with a Hubbard U, it put 14 formation energies 0.1 eV per atom below their measured enthalpies, and made volumes 5% too small, on average. Its competing phases and elements may have used any of our builds. Put on one zero, their energies agreed within 0.13 meV per atom in nine of ten, but about one magnetic run in fifty ended in another state."}, "notes": ["The hull is built from a list of measured and predicted phases of these elements, in the same method. Most of those were relaxed by a learned potential and then loosely by DFT, which in a few left the potential's cell as it was.", "The formation energy leaves out zero-point energy, which matters with so much hydrogen, and in our tests those of compounds rich in N–H bonds lay 0.06 to 0.19 eV per atom below their measured enthalpies.", "The cohesive energy is relative to free atoms, and not to free molecules.", "An organic compound can lie far above the hull and still keep, since its bonds change only over high barriers.", "The groups are judged by their atoms' distances, and leave out bonds to metals.", "A label such as C1 counts that element's sites, in the structure's order.", "The formation energy is relative to graphite, H₂ molecules, O₂ molecules, N₂ molecules and Cl₂ molecules.", "Our list of phases has no other structure of this formula, so none was compared.", "In a crystal of molecules, the gap in r²SCAN+rVV10 was typically 35 to 45% narrower than by G₀W₀ in our tests."], "values": {"formation_energy_eV_per_atom": -0.209, "energy_above_hull_meV_per_atom": 248, "cohesive_energy_eV_per_atom": 4.93, "band_gap_eV": 3.21, "gap_is_direct": false, "least_direct_gap_eV": 3.24, "density_g_per_cm3": 1.49, "volume_Å3_per_atom": 9.53, "magnetic_order": "none", "covalent_groups_of_non_metals_per_formula_unit": {"C18H18ClN3O4": 1}, "dimensions_of_bonding": 0, "is_polar": true, "nearest_neighbours_Å": {"H–O": 0.98, "H–N": 1.02, "C–H": 1.08, "C–O": 1.23, "C–N": 1.28, "C–C": 1.38, "C–Cl": 1.73}, "neighbours": {"C1 and C8": "2 H at 1.09 to 1.10 Å (108 to 109° apart), 1 O at 1.41 to 1.43 Å and 1 C at 1.50 to 1.53 Å (O–C–C 110 to 112°)", "C2": "1 H at 1.09 Å, 1 N at 1.28 Å and 1 C at 1.46 Å (N–C–C 120°)", "C3": "2 C at 1.39 and 1.40 Å (122° apart) and 1 Cl at 1.73 Å", "C4, C5, C6, C9, C10, C11, C15, C17 and C18": "1 H at 1.08 to 1.09 Å and 2 C at 1.38 to 1.40 Å (C–C–C 119 to 121°)", "C7 and C14": "3 C at 1.39 to 1.50 Å", "C12": "2 O at 1.23 and 1.35 Å and 1 N at 1.35 Å", "C13": "1 O at 1.23 Å, 1 N at 1.35 Å (O–C–N 124°) and 1 C at 1.53 Å", "C16": "1 H at 1.09 Å, 1 N at 1.44 Å and 2 C at 1.53 Å", "H1, H2, H3, H4, H7, H8, H9, H10, H11, H12, H14, H15, H16, H17 and H18": "1 C at 1.08 to 1.10 Å", "H5": "1 O at 0.98 Å, facing 1 O at 1.72 Å (O–H···O 173°)", "H6": "1 N at 1.03 Å, facing 1 O at 1.74 Å (N–H···O 163°)", "H13": "1 N at 1.02 Å, facing 1 O at 2.00 Å (N–H···O 163°)", "O1": "1 H at 0.98 Å and 1 C at 1.41 Å", "O2 and O4": "1 C at 1.23 Å", "O3": "2 C at 1.35 and 1.43 Å (114° apart)", "N1": "1 H at 1.02 Å and 2 C at 1.35 and 1.44 Å (C–N–C 119°)", "N2": "1 C at 1.28 Å and 1 N at 1.36 Å (C–N–N 115°)", "N3": "1 H at 1.03 Å, 1 C at 1.35 Å and 1 N at 1.36 Å (C–N–N 120°)", "Cl": "1 C at 1.73 Å"}, "lowest_mixture_of_other_formulas": [{"formula": "C", "share_of_atoms": 0.409}, {"formula": "NH3·H2O", "space_group": "Pbca", "share_of_atoms": 0.318, "formation_energy_eV_per_atom": -0.675}, {"formula": "H2O", "space_group": "R-3", "share_of_atoms": 0.136, "formation_energy_eV_per_atom": -1.067, "structure_is_from": "the Materials Project"}, {"formula": "NH4Cl", "space_group": "P-43m", "share_of_atoms": 0.136, "formation_energy_eV_per_atom": -0.706, "structure_is_from": "the Materials Project"}], "energy_above_that_mixture_meV_per_atom": 248}, "measured": ["Measured at 120 K: a = 4.680 Å, b = 5.604 Å, c = 16.946 Å, α = 95.67°, β = 95.89° and γ = 94.47° (Acta Crystallographica E, 2011; COD 2230683). The relaxed volume is 4.3% smaller. In the measured cell, the relaxed fractional coordinates put every atom but H within 0.24 Å of its measured place, and every H within 0.40 Å. A measured place of H is often rough, above all where it was found with X-rays, which hardly see H and put it too near the atom that it is bonded to.", "Measured: volume 9.96 Å³/atom (120 K, diffraction)."], "structure": {"cell": {"a": 4.649, "b": 5.452, "c": 16.868, "alpha": 97.55, "beta": 96.84, "gamma": 94.16}, "sites": [["C", "1a", 0, 0, 0], ["C", "1a", -0.0222, 0.6436, 0.8008], ["C", "1a", 0.0056, 0.9517, 0.705], ["C", "1a", 0.0605, 0.7031, 0.4257], ["C", "1a", 0.1195, 0.344, 0.2967], ["C", "1a", 0.2461, 0.7533, 0.3701], ["C", "1a", 0.2772, 0.5749, 0.3051], ["C", "1a", 0.4797, 0.6447, 0.2475], ["C", "1a", 0.5267, 0.7057, 0.6052], ["C", "1a", 0.6295, 0.6159, 0.6753], ["C", "1a", 0.6626, 0.9213, 0.5854], ["C", "1a", 0.7126, 0.4667, 0.1417], ["C", "1a", 0.7546, 0.3676, 0.9598], ["C", "1a", 0.871, 0.7372, 0.7268], ["C", "1a", 0.9034, 0.4717, 0.4174], ["C", "1a", 0.9204, 0.2615, 0.0296], ["C", "1a", 0.9032, 0.0448, 0.6352], ["C", "1a", 0.9334, 0.2938, 0.3527], ["H", "1a", 0.0097, 0.214, 0.621], ["H", "1a", 0.0368, 0.8447, 0.4754], ["H", "1a", 0.1011, 0.0071, 0.9451], ["H", "1a", 0.1221, 0.3788, 0.0512], ["H", "1a", 0.0876, 0.8221, 0.0916], ["H", "1a", 0.144, 0.4423, 0.9166], ["H", "1a", 0.1381, 0.2045, 0.246], ["H", "1a", 0.2112, 0.6702, 0.8218], ["H", "1a", 0.3659, 0.9349, 0.3765], ["H", "1a", 0.4009, 0.7956, 0.2164], ["H", "1a", 0.3399, 0.6092, 0.566], ["H", "1a", 0.5264, 0.4488, 0.6917], ["H", "1a", 0.5815, 0.1161, 0.0889], ["H", "1a", 0.5817, 0.9933, 0.5308], ["H", "1a", 0.6956, 0.7085, 0.2798], ["H", "1a", 0.7547, 0.434, 0.4601], ["H", "1a", 0.7992, 0.8751, 0.9853], ["H", "1a", 0.8101, 0.1141, 0.3448], ["O", "1a", 0.1998, 0.911, 0.0569], ["O", "1a", 0.4908, 0.3787, 0.9547], ["O", "1a", 0.504, 0.4338, 0.1892], ["O", "1a", 0.8542, 0.6672, 0.1441], ["N", "1a", 0.7462, 0.2543, 0.0946], ["N", "1a", 0.7975, 0.5333, 0.8395], ["N", "1a", 0.9215, 0.4428, 0.9056], ["Cl", "1a", 0.2972, 0.1145, 0.7683]], "relaxed_in": "r²SCAN+rVV10", "before_relaxation": {"source": "a measured one from the Crystallography Open Database", "space_group": "P1", "cell": {"a": 4.68, "b": 5.604, "c": 16.946, "alpha": 95.67, "beta": 95.89, "gamma": 94.47}, "sites": [["C", "1a", 0, 0, 0], ["C", "1a", 0.0023, 0.647, 0.8004], ["C", "1a", 0.0312, 0.9534, 0.7036], ["C", "1a", 0.07, 0.6453, 0.4246], ["C", "1a", 0.1336, 0.3101, 0.2979], ["C", "1a", 0.2528, 0.7017, 0.3697], ["C", "1a", 0.2878, 0.5344, 0.3049], ["C", "1a", 0.486, 0.6064, 0.2466], ["C", "1a", 0.571, 0.7138, 0.605], ["C", "1a", 0.6648, 0.6219, 0.6752], ["C", "1a", 0.6993, 0.9232, 0.5852], ["C", "1a", 0.7211, 0.4452, 0.1403], ["C", "1a", 0.7652, 0.3639, 0.9588], ["C", "1a", 0.898, 0.7407, 0.7262], ["C", "1a", 0.9185, 0.4203, 0.4162], ["C", "1a", 0.9207, 0.2541, 0.0281], ["C", "1a", 0.9287, 0.0458, 0.6346], ["C", "1a", 0.9507, 0.2543, 0.3545], ["H", "1a", 0.0155, 0.1931, 0.6211], ["H", "1a", 0.0473, 0.7599, 0.4682], ["H", "1a", 0.0851, 0.0046, 0.949], ["H", "1a", 0.1021, 0.3581, 0.0481], ["H", "1a", 0.1121, 0.8223, 0.0852], ["H", "1a", 0.1261, 0.4563, 0.9142], ["H", "1a", 0.153, 0.1943, 0.2543], ["H", "1a", 0.2015, 0.6666, 0.8197], ["H", "1a", 0.3572, 0.856, 0.3755], ["H", "1a", 0.41, 0.7395, 0.2189], ["H", "1a", 0.4153, 0.6299, 0.5703], ["H", "1a", 0.5705, 0.4777, 0.6887], ["H", "1a", 0.6141, 0.1203, 0.0952], ["H", "1a", 0.6307, 0.9852, 0.5373], ["H", "1a", 0.6776, 0.665, 0.2752], ["H", "1a", 0.7905, 0.3816, 0.454], ["H", "1a", 0.8221, 0.8887, 0.99], ["H", "1a", 0.8481, 0.0996, 0.35], ["O", "1a", 0.1977, 0.9104, 0.0564], ["O", "1a", 0.5037, 0.3733, 0.9519], ["O", "1a", 0.5146, 0.4063, 0.1893], ["O", "1a", 0.8625, 0.638, 0.1421], ["N", "1a", 0.7428, 0.2414, 0.0924], ["N", "1a", 0.8174, 0.5367, 0.8391], ["N", "1a", 0.9369, 0.4417, 0.906], ["Cl", "1a", 0.3135, 0.1127, 0.7667]]}}, "notes_on_the_results": {"notes": ["DFT reaches this structure both by itself and after a learned potential has taken the relaxation's first steps. No distortion of lower symmetry was looked for, except any that an order of spins or orbitals brings, so the crystal may be unstable against one.", "The strongest bonds, judged by their lengths, form separate C₁₈H₁₈O₄N₃Cl groups, and the shortest contact between those is H–O at 1.72 Å. Between atoms other than H it is O–O at 2.70 Å.", "No moments survive from a start with parallel spins.", "The band gap is indirect, from a point near k = (−0.48, 0.29, 0.1) to the zone-boundary point k = (0, 0.5, −0.5). The least direct gap lies at the zone-boundary point k = (0, 0.5, −0.5). Here k is in the reciprocal axes of the conventional cell."]}, "run_times": {"relaxation_and_ground_state": ["The learned potential PET-MAD, first guess at the structure, which DFT may not use (44 atoms): 57 s on 4 vCPUs (AMD EPYC).", "r²SCAN+rVV10 single point, 2 runs (44 atoms, 24 k-points, spin-polarised): 17 to 21 s each on 16 vCPUs (AMD EPYC).", "r²SCAN+rVV10 relaxation, 5 runs (44 atoms): from 12 s (30 k-points, 2 steps) to 42 s (24 k-points, 13 steps) on 16 vCPUs (AMD EPYC), summing to 2.2 min.", "r²SCAN+rVV10 single point with band energies, 2 runs (44 atoms, 30 k-points): 21 s (bands at 45 k-points) and 26 s (bands at 69 k-points) on 16 vCPUs (AMD EPYC).", "Together these used 62 vCPU-minutes."]}}